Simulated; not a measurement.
{"formula": "SrSe", "space_group": "Fm-3m", "property": "point defect", "of": {"defect": "Se vacancy"}, "method": {"name": "r²SCAN+rVV10 supercell at one k-point, searched from several starting structures in PBEsol, corrected for its size, and set against HSE06's band edges", "program": "VASP 6.6.1, with our DFT code for the band edges and the permittivity, and pydefect 0.10.1 for the correction", "known_error": "Seven anion vacancies' levels were 0.6 eV from measured ones on average; formation energies were 0.5 eV off for Schottky and Frenkel pairs, nearly all in halides, and a like calculation of neutral oxygen vacancies was 0.8 eV off."}, "notes": ["Charges from +2 to 0 were calculated, in a supercell of 54 atoms whose images lie 13.2 Å apart. There, at one mean-value k-point, away from Γ, VASP relaxed seven defect structures with PBEsol, and then, with r²SCAN+rVV10, the best at each charge that the defect held. A relaxation stops, often at its first step in the second functional, once it is predicted to gain under 4 meV more in the first or 8 meV in the second, and that gain is counted. One that runs out of steps may have up to 50 meV left. The size correction (after Kumagai and Oba) uses a static permittivity of 10.2.", "The remaining notes are on the crystal's structure and ground state.", "The gap in r²SCAN+rVV10 is typically 20 to 30% too narrow, by our tests."], "caution": "Some of these results are doubtful; see the notes after them.", "structure": {"cell": {"a": 6.243}, "sites": [["Sr", "4a", 0, 0, 0], ["Se", "4b", 0.5, 0.5, 0.5]], "relaxed_in": "r²SCAN+rVV10", "starting_structure": "a measured one from the Crystallography Open Database"}, "values": {"host_band_gap_eV": 3.06, "stable_charges": [2, 1, 0], "further_charges_may_be_stable": true, "transition_levels": [{"charges": "+2/+1", "above_valence_band_eV": 1.24, "below_conduction_band_eV": 1.83}, {"charges": "+1/0", "above_valence_band_eV": 2.51, "below_conduction_band_eV": 0.55}], "formation_energy_with_fermi_level_at_valence_band_top_eV": {"+2": -3.3, "+1": -2.06, "0": 0.45}, "formation_energy_with_fermi_level_in_mid_gap_eV": -0.53, "growth_for_these_energies": {"favours_the_defect": "most", "chemical_potentials_from_elements_at_0_K_eV": {"Se": -4.78}, "in_equilibrium_with": ["elemental Sr"]}, "opposite_growth": {"chemical_potentials_from_elements_at_0_K_eV": {"Se": 0.0}, "in_equilibrium_with": ["elemental Se"], "adds_to_formation_energy_eV": 4.78}, "unpaired_electrons": {"+2": 0, "+1": 1, "0": 0}, "capture_of_a_carrier": {"charge_before": 2, "captures": "electron", "zero_phonon_line_eV": 1.83, "relaxation_energy_eV": 0.46, "mean_phonon_energy_meV": 18, "huang_rhys_factor": 26.0, "classical_barrier_to_nonradiative_capture_eV": 1.0, "emission_peak_if_radiative_eV": 1.36, "emission_width_at_300_K_eV": 0.37}}, "ground_state": {"method": "r²SCAN+rVV10", "program": "our DFT code", "energy_above_hull_meV_per_atom": 0, "magnetic_order": "none"}, "notes_on_the_results": {"notes": ["Aligned by the mean electrostatic potential, HSE06's valence-band top lies 0.32 eV below r²SCAN+rVV10's, and its conduction-band bottom 0.18 eV above r²SCAN+rVV10's, whose gap is 2.57 eV with the supercell's settings. Unless it is said below, a deep level stays put while those edges move, so its depth changes by that edge's shift.", "At a charge of +2, its 6 nearest Sr (at first 3.12 Å away) move about 0.2 Å outwards. At a charge of +1, with one unpaired electron and 57% of the atoms' spin on six Sr, its 6 nearest Sr (at first 3.12 Å away) move about 0.1 Å outwards. At a charge of 0, its 6 nearest Sr (at first 3.12 Å away) move by under 0.05 Å on average.", "At a charge of +2 the defect can capture an electron from the conduction-band bottom, which frees 1.83 eV. The atoms then move, by 2.5 amu^½ Å in mass-weighted distance, and give 0.46 eV to phonons, so the emission peaks at 1.36 eV. Of that relaxation, 0.22 eV is the correction for the cell's size, mostly for the ions' polarisation beyond it. The motion and its forces are only those within the cell. By the forces that set off that motion, the phonons' mean energy is 18 meV, and so the Huang–Rhys factor is 26. That makes the band 0.21 eV wide at half its height in the cold, and 0.37 eV at 300 K. The two states' parabolas cross 1.0 eV up, which is the classical barrier to capture without light. Any error in HSE06's gap passes into these energies. Stiff modes rule the phonons' mean energy, so the Huang–Rhys factor is a lower bound. In our tests in GaN, this method's emission peaks were 0.15 to 0.9 eV too low.", "No run was made at a negative charge, since the search stops where PBEsol shows no level of the defect's own for more electrons, so such a state isn't ruled out.", "With the Fermi level less than 2.06 eV above the valence-band top its energy is below zero, so it would form until it had pushed the Fermi level back.", "HSE06 often makes so wide a gap too narrow, by a few tenths of an eV or, in the widest, by over 2 eV, so levels may lie further from one edge or both than is given, and one just inside the true gap may be missed. The edges' error also passes into the formation energies of charged states, and of those with a shallow or localised carrier."]}, "run_times": {"this_property": ["Our DFT code, r²SCAN single point, 2 runs (2 atoms): 4 s (5×5×5 k-mesh) and 5 s (9×9×9 k-mesh) on 4 vCPUs (AMD EPYC).", "Our DFT code, r²SCAN single point with band energies, 2 runs (2 atoms, 5×5×5 k-mesh): 3 s (bands at 6 k-points) and 5 s (bands at 46 k-points) on 4 vCPUs (AMD EPYC).", "Our DFT code, HSE06 single point with band energies (2 atoms, 5×5×5 k-mesh, bands at 1 k-point): 9 s on 16 vCPUs (Intel Xeon).", "Our DFT code, r²SCAN single point with band energies (2 atoms, 7×7×7 k-mesh, bands at 4 k-points): 6 s on 4 vCPUs (Intel Xeon).", "Our DFT code, r²SCAN DFPT Γ-point phonons, permittivity and Born charges with their ground state (2 atoms, 5×5×5 k-mesh, further k-points of its own for the field's response): 25 s on 4 vCPUs (Intel Xeon).", "pydefect, finite-size charge corrections, 8 runs: 2 to 3 s each on 4 vCPUs, summing to 20 s.", "Its runs, timed or not, include those on the perfect crystal, and any on an element, but not those behind its hull of competing phases."]}}